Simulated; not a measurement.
{"formula": "SnBiSb", "space_group": "P3m1", "property": "relaxed structure and formation energy", "method": {"name": "r²SCAN+rVV10", "program": "dft"}, "notes": ["A learned potential took the relaxation's first steps, and DFT finished it. No distortion of lower symmetry was looked for, except any that an order of spins or orbitals brings, so the crystal may be unstable against one.", "The values with spin–orbit coupling rest on a further run, with no atom moved. All the others leave it out.", "The hull is built from a list of measured and predicted phases of these elements, in the same method. Most of those were relaxed by a learned potential and then loosely by DFT, which in a few left the potential's cell as it was.", "Without spin–orbit coupling, which lowers free atoms of Tl, Pb, Bi and Po, the cohesive energy is too high.", "The states at the Fermi level are averaged over about 0.1 eV.", "Our list of phases has no other structure of this formula, so none was compared."], "structure": {"cell": {"a": 4.386, "c": 5.442}, "sites": [["Sn", "1a", 0, 0, 0], ["Bi", "1b", "1/3", "2/3", 0.3418], ["Sb", "1c", "2/3", "1/3", 0.6934]], "relaxed_in": "r²SCAN+rVV10", "before_relaxation": {"source": "a calculated one from the Alexandria database", "space_group": "P3m1", "cell": {"a": 4.4, "c": 5.631}, "sites": [["Sn", "1a", 0, 0, 0], ["Bi", "1b", "1/3", "2/3", 0.3476], ["Sb", "1c", "2/3", "1/3", 0.6909]]}}, "values": {"formation_energy_eV_per_atom": 0.054, "energy_above_hull_meV_per_atom": null, "cohesive_energy_eV_per_atom": 2.88, "band_gap_eV": 0.0, "states_at_fermi_level_per_eV_per_atom": 0.53, "unenhanced_sommerfeld_coefficient_mJ_per_K2_per_mol_of_atoms": 1.24, "density_g_per_cm3": 8.23, "volume_Å3_per_atom": 30.22, "magnetic_order": "none", "formation_energy_with_spin_orbit_eV_per_atom": 0.055, "band_gap_with_spin_orbit_eV": 0.0, "states_at_fermi_level_with_spin_orbit_per_eV_per_atom": 0.53, "dimensions_of_bonding": 3, "is_polar": true, "nearest_neighbours_Å": {"Sn–Sb": 3.03, "Sn–Bi": 3.14}, "neighbours": {"Sn": "3 Sb at 3.03 Å and 3 Bi at 3.14 Å", "Bi": "3 Sn at 3.14 Å and 3 Sb at 3.17 Å", "Sb": "3 Sn at 3.03 Å and 3 Bi at 3.17 Å"}, "lowest_mixture_of_other_formulas": null, "energy_above_that_mixture_meV_per_atom": null}, "notes_on_the_results": {"notes": ["The formation energy is relative to grey Sn, rhombohedral Bi and rhombohedral Sb.", "No lower state came from starting with parallel or opposed spins."], "on_the_method": {"known_error": "On compounds with a large volume per atom in our tests, it missed measured formation enthalpies by 0.06 eV per atom and volumes by 1.7% on average. Its competing phases and elements may have used any of our builds. Put on one zero, their energies agreed within 0.13 meV per atom in nine of ten, but about one magnetic run in fifty ended in another state."}}, "run_times": {"relaxation_and_ground_state": ["The learned potential PET-MAD, first guess at the structure, which DFT may not use (3 atoms): 10 s on 4 vCPUs (AMD EPYC).", "r²SCAN+rVV10 single point, 7 runs: from 5 s (3 atoms, 448 k-points, light settings) to 12 s (6 atoms, 243 k-points, spin-polarised, light settings) on 4 vCPUs, summing to 50 s.", "r²SCAN+rVV10 single point, 2 runs (6 atoms, spin-polarised, light settings): 7 s (224 k-points) and 8 s (256 k-points) on 16 vCPUs (AMD EPYC).", "r²SCAN+rVV10 relaxation (3 atoms, 525 k-points, 5 steps): 9 s on 4 vCPUs (AMD EPYC).", "r²SCAN+rVV10 relaxation (3 atoms, 2,250 k-points, 5 steps): 7 s on 16 vCPUs (AMD EPYC).", "r²SCAN+rVV10 single point with band energies (3 atoms, 486 k-points, bands at 231 k-points): 11 s on 4 vCPUs (AMD EPYC).", "r²SCAN+rVV10 single point with density of states (3 atoms, 1,859 k-points): 15 s on 4 vCPUs (AMD EPYC).", "r²SCAN+rVV10+SOC single point with density of states (3 atoms, 1,859 k-points): 22 s on 16 vCPUs (AMD EPYC).", "Together these used 18 vCPU-minutes."]}}